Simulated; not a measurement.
{"formula": "Cu4AgAu7", "space_group": "P-1", "property": "electric field gradients and quadrupole couplings", "method": {"name": "r²SCAN", "program": "dft", "known_error": "These runs use's own PAW data, which differ from the ground state's."}, "notes": ["The gradients are for atoms at rest. Vzz is the tensor's principal value of largest size. A coupling is the size of eQVzz/h, for the isotope's tabulated quadrupole moment Q (Stone, IAEA, INDC(NDS)-0833, 2021). A site's number counts its element's sites in the structure's order.", "Spin–orbit coupling is left out, which can move the gradients at and beside Au. In our tests it moved some heavy elements' by next to nothing, and Bi's in Bi₂Se₃ by over half."], "caution": "Some of these results are doubtful; see the notes after them.", "values": {"sites": {"Cu1": {"Vzz_1e21_V_per_m2": -0.85, "asymmetry": 0.74, "isotope": "63Cu", "quadrupole_coupling_size_MHz": 4.51, "highest_NQR_line_MHz": 2.45}, "Cu2": {"Vzz_1e21_V_per_m2": -1.17, "asymmetry": 0.7, "isotope": "63Cu", "quadrupole_coupling_size_MHz": 6.21, "highest_NQR_line_MHz": 3.35}, "Ag": {"Vzz_1e21_V_per_m2": 2.75, "asymmetry": 0.4}, "Au1": {"Vzz_1e21_V_per_m2": 7.03, "asymmetry": 0.55, "Vzz_axis": "at 47° to its shortest bond (to Cu)", "isotope": "197Au", "quadrupole_coupling_size_MHz": 92.9, "highest_NQR_line_MHz": 48.8}, "Au2": {"Vzz_1e21_V_per_m2": -5.6, "asymmetry": 0.72, "Vzz_axis": "at 76° to its shortest bond (to Cu)", "isotope": "197Au", "quadrupole_coupling_size_MHz": 74.0, "highest_NQR_line_MHz": 40.1}, "Au3": {"Vzz_1e21_V_per_m2": -4.74, "asymmetry": 0.38, "Vzz_axis": "at 77° to its shortest bond (to Cu)", "isotope": "197Au", "quadrupole_coupling_size_MHz": 62.7, "highest_NQR_line_MHz": 32.1}, "Au4": {"Vzz_1e21_V_per_m2": -5.42, "asymmetry": 0.53, "Vzz_axis": "along b (towards a neighbouring Au)", "isotope": "197Au", "quadrupole_coupling_size_MHz": 71.7, "highest_NQR_line_MHz": 37.5}}}, "structure": {"cell": {"a": 4.965, "b": 5.585, "c": 7.292, "alpha": 78.63, "beta": 71.9, "gamma": 89.75}, "sites": [["Cu", "2i", 0.1625, 0.4145, 0.3308], ["Cu", "2i", 0.3453, 0.8307, 0.6643], ["Ag", "1a", 0, 0, 0], ["Au", "1c", 0, 0.5, 0], ["Au", "2i", 0.1797, 0.9095, 0.3487], ["Au", "2i", 0.3171, 0.3375, 0.6534], ["Au", "2i", 0.4983, 0.7484, 0.9937]], "relaxed_in": "r²SCAN", "starting_structure": "a calculated one from the Alexandria database"}, "ground_state": {"method": "r²SCAN", "program": "dft", "energy_above_hull_meV_per_atom": 38, "magnetic_order": "none"}, "notes_on_the_results": {"notes": ["At Au1, a coarser mesh of k-points changes the gradient by 7%.", "At Au2, a coarser mesh of k-points changes the gradient by 9%.", "At Au3, a coarser mesh of k-points changes the gradient by 11%.", "At Au4, a coarser mesh of k-points changes the gradient by 9%.", "By Löwdin's projections in the DFT code, Au1's d orbitals hold 9.77 electrons, and dxy + dx²−y² − (dxz + dyz)/2 − dz² is −0.01, with z along the axis of Vzz; Au2's d orbitals hold 9.77 electrons, and dxy + dx²−y² − (dxz + dyz)/2 − dz² is +0.01, with z along the axis of Vzz; Au4's d orbitals hold 9.77 electrons, and dxy + dx²−y² − (dxz + dyz)/2 − dz² is +0.01, with z along the axis of Vzz. These counts move charge from anions to cations, so they compare only between sites with like neighbours, and to about 0.03 electron. A positive imbalance makes Vzz more positive, but uneven p orbitals, which aren't counted, often outweigh it.", "The gradient at Au1, Au2, Au3 and Au4 is less sure than the known error says. Those of linear gold(I) were 11 to 38% too small, and those of square-planar gold(III) up to 1.9 mm/s off, most of all where the measured one is near zero.", "At Cu1, Cu2 and Ag, a coarser mesh of k-points may change the gradient by up to a quarter, or by 0.04 × 10²¹ V/m² where it is small."]}, "run_times": {"this_property": ["r²SCAN single point with electric field gradients (12 atoms, 1,056 k-points): 79 s on 16 vCPUs (Intel Xeon).", "r²SCAN single point with electric field gradients on a coarser k-mesh as a check (12 atoms, 480 k-points): 44 s on 16 vCPUs (Intel Xeon).", "r²SCAN single point (12 atoms, 480 k-points): 82 s on 16 vCPUs (Intel Xeon).", "Together these used 55 vCPU-minutes."]}}